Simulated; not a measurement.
{"formula": "Cr2SiO6", "space_group": "Pnnm", "property": "magnetic ground state among collinear orders", "method": {"name": "r²SCAN+U (U = 1 eV on Cr)", "program": "dft", "known_error": "On oxides and halides with a U in our tests, it told rightly whether a magnet has a net moment or is an antiferromagnet in 158 of 184, missed measured ordered moments by 0.3 μB on average, and gave an order to 10 of 11 that really have none. Its competing phases and elements may have used any of our builds. Put on one zero, their energies agreed within 0.13 meV per atom in nine of ten, but about one magnetic run in fifty ended in another state."}, "notes": ["The moments are spins alone, and a site's is that within a sphere whose radius is about 0.4 of its atom's shortest bond.", "A label such as O1 counts that element's sites, in the structure's order.", "The polarisation is averaged over about 0.1 eV."], "caution": "Some of these results are doubtful; see the notes after them.", "structure": {"cell": {"a": 4.515, "b": 4.783, "c": 7.898}, "sites": [["Cr", "4e", 0, 0, 0.1885], ["Si", "2c", 0, 0.5, 0], ["O", "4g", 0.1906, 0.1857, 0], ["O", "8h", 0.2216, 0.6539, 0.163]], "relaxed_in": "r²SCAN+U (U = 1 eV on Cr)", "starting_structure": "a calculated one from the Open Quantum Materials Database"}, "values": {"magnetic_order": "ferromagnetic", "kind_of_order_is_decided_in_this_method": true, "net_moment_μB_per_formula_unit": 4.0, "magnetisation_T": 0.55, "site_moments_μB": {"Cr": 1.91, "O1": -0.06, "O2": -0.14}, "spin_polarisation_at_fermi_level_percent": 100, "whole_band_gap_of_the_insulating_spin_eV": 3.5, "list_of_orders": [{"order": "parallel spins", "energy_meV_per_magnetic_atom": 0}, {"order": "spins opposed in all of the Cr–Cr pairs at 2.98 Å and none at 3.43 Å", "energy_meV_per_magnetic_atom": 43}, {"order": "spins opposed in none of the Cr–Cr pairs at 2.98 Å and 1/4 at 3.43 Å", "energy_meV_per_magnetic_atom": 59}, {"order": "spins opposed in none of the Cr–Cr pairs at 2.98 Å, half at 3.43 Å and all at 4.52 Å", "energy_meV_per_magnetic_atom": 79}]}, "ground_state": {"method": "r²SCAN+U", "program": "dft", "energy_above_hull_meV_per_atom": 95}, "notes_on_the_results": {"notes": ["By their coarse meshes of k-points, the list's energies can be several meV off.", "This is the lowest state found from 22 collinear starts. The list's distances and energies, per Cr, are from rougher runs with fewer k-points, on the structure relaxed from parallel spins. With the two compared states relaxed and with the full k-points, the best other state lies 42 meV per Cr higher. The list leaves out further states, from +81 up.", "The electrons with a U may settle in several states, and this is the lowest that a search found in this cell.", "It is a half-metal, with its gap in the minority spin.", "The crystal comes out as a metal with its U, which suits insulators: a U favours moments, and an order of charges or orbitals that would open a gap can be missed."]}}